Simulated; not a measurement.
{"formula": "Rb2U3IrO12", "space_group": "R-3m", "property": "Bader charges", "method": {"name": "r²SCAN, with Bader's analysis of the density", "program": "our DFT code", "known_error": "In our tests on over 100 crystals, our DFT code's and VASP's mean charges of an element differed by 0.01 e in the median, and by about 0.3 e at most, in perchlorates, where our DFT code's match a calculation with all the electrons."}, "notes": ["Sites are numbered by element in the order of the structure's list, and are given only where an element's atoms differ by 0.05 e or more.", "A Bader charge is not an oxidation state: in a salt it's usually smaller, and in an alloy it also counts how the atoms share the space.", "Our own script averages the atoms' charges, and gives any maximum of the density on a bond between two like atoms of a non-metal or metalloid to those atoms.", "The values leave out spin–orbit coupling.", "The remaining notes are on the crystal's structure and ground state.", "The magnetic orders were compared without spin–orbit coupling, which is strong on Ir, and can change which is lowest.", "r²SCAN can choose the wrong magnetic order, or give one to a crystal that really has none."], "caution": "The crystal's structure or ground state is in some doubt; see the notes after the results.", "values": {"mean_charges_e": {"Rb": 0.93, "U": 3.01, "Ir": 2.0, "O": -1.07}, "charges_of_unlike_sites_e": {"O1": -1.02, "O2": -1.13}, "mean_basin_volumes_Å3": {"Rb": 31.8, "U": 14.4, "Ir": 11.9, "O": 16.5}}, "structure": {"cell": {"a": 7.869, "c": 17.985}, "sites": [["Rb", "6c", 0, 0, 0.3675], ["U", "9d", 0.5, 0, 0.5], ["Ir", "3a", 0, 0, 0], ["O", "18h", 0.1199, 0.8801, 0.9393], ["O", "18h", 0.1272, 0.8728, 0.1949]], "relaxed_in": "r²SCAN", "starting_structure": "a calculated one from the Alexandria database"}, "ground_state": {"method": "r²SCAN", "program": "our DFT code", "energy_above_hull_meV_per_atom": 69, "magnetic_order": "antiferromagnetic"}, "notes_on_the_results": {"notes": ["The remaining notes are on the crystal's structure and ground state.", "A distortion to a lower symmetry strains the crystal by up to 0.3% and shifts atoms by up to 0.07 Å, which is averaged out in the structure that is given.", "The ground state's band edges weren't searched for again with spin–orbit coupling, so its gap with that may be too wide.", "Without a U, the gap in r²SCAN of a compound with moments on an open d shell can be several times too narrow."]}, "run_times": {"this_property": ["Our DFT code, r²SCAN single point with Bader charges (36 atoms, 75 k-points, spin-polarised): 2.7 min on 16 vCPUs (Intel Xeon)."]}}